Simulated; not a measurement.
{"formula": "Na8GeP4", "space_group": "Fd-3m", "property": "electric field gradients and quadrupole couplings", "method": {"name": "r²SCAN", "program": "dft", "known_error": "In our tests on 74 crystals, 83 quadrupole couplings of various elements lay typically 10% from the measured ones, and within 25% four times in five, though small ones can be far off."}, "notes": ["The gradients are for atoms at rest. Vzz is the tensor's principal value of largest size. A coupling is the size of eQVzz/h, for the isotope's tabulated quadrupole moment Q (Stone, IAEA, INDC(NDS)-0833, 2021). A site's number counts its element's sites in the structure's order."], "values": {"sites": {"Na1": {"Vzz_1e21_V_per_m2": -0.48, "asymmetry": 0.0, "Vzz_axis": "along ⟨111⟩ (towards a neighbouring Ge)", "isotope": "23Na", "quadrupole_coupling_size_MHz": 1.21, "highest_NQR_line_MHz": 0.605}, "Na2": {"Vzz_1e21_V_per_m2": -0.98, "asymmetry": 0.04, "Vzz_axis": "along ⟨110⟩", "isotope": "23Na", "quadrupole_coupling_size_MHz": 2.45, "highest_NQR_line_MHz": 1.23}, "Ge": {"Vzz_1e21_V_per_m2": 0.0}, "P": {"Vzz_1e21_V_per_m2": 9.32, "asymmetry": 0.0}}}, "structure": {"origin_choice": 2, "cell": {"a": 13.375}, "sites": [["Na", "16c", 0, 0, 0], ["Na", "48f", 0.4, 0.125, 0.125], ["Ge", "8a", 0.125, 0.125, 0.125], ["P", "32e", 0.2288, 0.2288, 0.2288]], "relaxed_in": "r²SCAN", "starting_structure": "a guess, made by putting other elements into another crystal's structure, and relaxing or resizing it with learned potentials"}, "ground_state": {"method": "r²SCAN", "program": "dft", "energy_above_hull_meV_per_atom": 0, "magnetic_order": "none"}, "notes_on_the_results": {"notes": ["The remaining notes are on the crystal's structure and ground state.", "At its size, the gap in r²SCAN is typically 20 to 40% too narrow, by our tests, and can be under half the real one."]}, "run_times": {"this_property": ["r²SCAN single point with electric field gradients (26 atoms, 4×4×4 k-mesh): 20 s on 4 vCPUs (Intel Xeon)."]}}